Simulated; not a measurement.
{"formula": "Cs3SrPu2Cl9", "space_group": "P-3m1", "property": "electric field gradients and quadrupole couplings", "method": {"name": "r²SCAN+U (U = 1 eV on Pu)", "program": "dft", "known_error": "In our tests on 74 crystals, none a known magnet or with a U, 83 quadrupole couplings lay typically 10% from the measured ones, but small ones can be far off, and in four salts with nearly degenerate d orbitals Fe's Mössbauer splittings were mostly 1.6 to 3 times too large."}, "notes": ["The gradients are for atoms at rest. Vzz is the tensor's principal value of largest size. A coupling is the size of eQVzz/h, for the isotope's tabulated quadrupole moment Q (Stone, IAEA, INDC(NDS)-0833, 2021). A site's number counts its element's sites in the structure's order.", "Spin–orbit coupling is left out, which can move the gradients at and beside Pu. In our tests it moved some heavy elements' by next to nothing, and Bi's in Bi₂Se₃ by over half.", "The gradients are those of the magnetic state, whose order, uneven filling of the orbitals or slight distortion can give a site a gradient or an asymmetry that the structure's symmetry forbids. Where it makes a site's atoms differ, the largest is given. An NQR line leaves out the hyperfine field of that order, which would split it.", "The remaining notes are on the crystal's structure and ground state.", "In our tests, r²SCAN+U put plutonium's dihalides, Pu₂Cl₅ and Pu₂Br₅ 40 to 110 meV per atom below mixtures of the metal and the trihalide. That is doubtful, since a study of the phase diagram of Pu and PuCl₃ found no lower chloride (Los Alamos report LADC-5728).", "The ground state's two gaps alone don't show whether spin–orbit coupling has inverted the bands.", "With spin–orbit coupling a gap in r²SCAN+U is usually too narrow, unless the bands are inverted, so it needn't be nearer the real one than the gap without.", "r²SCAN+U can choose the wrong magnetic order, or give one to a crystal that really has none."], "caution": "The crystal's structure or ground state is in some doubt; see the notes after the results.", "structure": {"cell": {"a": 8.025, "c": 9.771}, "sites": [["Cs", "1a", 0, 0, 0], ["Cs", "2d", "1/3", "2/3", 0.3283], ["Sr", "1b", 0, 0, 0.5], ["Pu", "2d", "1/3", "2/3", 0.8336], ["Cl", "3e", 0.5, 0, 0], ["Cl", "6i", 0.1658, 0.8342, 0.6689]], "relaxed_in": "r²SCAN+U (U = 1 eV on Pu)", "starting_structure": "a calculated one from the Alexandria database"}, "values": {"sites": {"Cs1": {"Vzz_1e21_V_per_m2": -0.27, "asymmetry": 0.0, "isotope": "133Cs", "quadrupole_coupling_size_MHz": 0.022, "highest_NQR_line_MHz": 0.005}, "Cs2": {"Vzz_1e21_V_per_m2": 0.158, "asymmetry": 0.0, "isotope": "133Cs", "quadrupole_coupling_size_MHz": 0.013, "highest_NQR_line_MHz": 0.003}, "Sr": {"Vzz_1e21_V_per_m2": -0.33, "asymmetry": 0.0, "isotope": "87Sr", "quadrupole_coupling_size_MHz": 2.4, "highest_NQR_line_MHz": 0.4}, "Pu": {"Vzz_1e21_V_per_m2": null}, "Cl1": {"Vzz_1e21_V_per_m2": 2.2, "asymmetry": 0.24, "Vzz_axis": "towards a neighbouring Pu", "isotope": "35Cl", "quadrupole_coupling_size_MHz": 4.35, "highest_NQR_line_MHz": 2.2}, "Cl2": {"Vzz_1e21_V_per_m2": 1.94, "asymmetry": 0.06, "Vzz_axis": "along its bonds to Pu and Sr", "isotope": "35Cl", "quadrupole_coupling_size_MHz": 3.83, "highest_NQR_line_MHz": 1.91}}}, "ground_state": {"method": "r²SCAN+U", "program": "dft", "energy_above_hull_meV_per_atom": 14, "magnetic_order": "ferromagnetic", "kind_of_order_is_decided_in_this_method": false}, "notes_on_the_results": {"notes": ["In 10²¹ V/m², Vzz comes out as +1.06 (asymmetry 0.00) at Pu. That isn't given as a value, since the f shell may be partly filled, and this calculation can't be relied on for which of its orbitals are filled.", "By Löwdin's projections, Cl1's p orbital along the axis of Vzz holds 1.77 electrons, and the two across it 1.84 each on average; Cl2's p orbital along the axis of Vzz holds 1.79 electrons, and the two across it 1.85 each on average. These counts move charge from anions to cations, so they compare only between sites with like neighbours, and to about 0.03 electron. In our tests an imbalance of under 0.2 electron followed the gradient poorly.", "The remaining notes are on the crystal's structure and ground state.", "The lowest calculated mixture of competing phases rests on the fitted energy of Pu, with which that metal's compounds can be off by 1 eV for each of its atoms. Alloys and other metal-rich compounds of Pu are left out in r²SCAN+U, and one of them might lower the mixture.", "The ground state's moments on plutonium are the spins alone, without the orbital moments that spin–orbit coupling brings. The real moments on plutonium, and their order, may be quite different, or they may vanish.", "The magnetic order is undecided, since the lowest states are too close to rank with confidence.", "The gap depends on the order: in r²SCAN+U and on the same k-points, another state, with opposed spins and no net moment, has a gap that is 0.09 eV wider.", "The electrons with a U may settle in several states, and this is the lowest that a search found in this cell."]}, "run_times": {"this_property": ["r²SCAN+U single point with electric field gradients (15 atoms, 100 k-points, spin-polarised): 63 s on 16 vCPUs (Intel Xeon).", "r²SCAN+U single point (15 atoms, 100 k-points, spin-polarised): 45 s on 16 vCPUs (Intel Xeon).", "Together these used 29 vCPU-minutes."]}}